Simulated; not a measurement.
{"material": "amorphous SiO₂/largely crystalline HfO₂ with an oxide layer of 75% P and 25% Pr", "family": "dipole layers between amorphous silica and largely crystalline hafnia", "design": {"dopant": "P", "codopant": "Pr", "share": 25}, "added_cations_1e14_per_cm2": {"P": 5.44, "Pr": 1.81}, "method": "Learned potentials made this structure. NEP89 quenched the two films, and PET-MAD relaxed them, and then, with every mass set to 25 u, melted the middle of the stack at 5000 K, held it at 3200 K for 4.5 ps, cooled it to 1400 K in 9 ps and then to 100 K, and relaxed it. r²SCAN in our DFT code at 500 eV (PAW, Γ point, dipole correction) then relaxed it for up to 12 steps, towards 0.12 eV/Å. Atoms tagged 0 stayed where the potentials put them, and those tagged 2 moved as one body. The undoped stacks' and crystalline oxides' values were calculated beforehand in our DFT code, with the same PAW files. A threshold shift is the vacuum step of a blank, which is the same stack with a layer of HfO₂, less this stack's. The learned potential is poor for open 4f shells, so it melted La in place of Pr, and only the DFT relaxation tells the two apart. There Pr is trivalent, with its 4f electrons held in the core, so their levels are left out of the gap. In trials with P alone, no chain of bonds joined the silica to the hafnia in 3 of 16 cells. The shift of such a cell is that of two separate faces with the oxide between them, and not of a bonded gate stack.", "check_against_measurements": "This method missed its check: for six elements, differences between mean shifts were 0.32 V off, where 0.25 was allowed and predicting no change gives 0.44. That supports a large change's direction, and not its size. The other quantities are unchecked. No measured shift was compared for P. No measured shift was compared for Pr.", "limits": "There is no silicon channel, gate metal or fixed charge, and the layer was put at the interface by hand. The potentials have no explicit long-range electrostatics. PET-MAD's energies favour large dipoles more than r²SCAN's do, so it probably exaggerates differences between layers. The slab's free faces can set its gap. The melt's height is fixed by an assumed volume for each oxide, which the added thickness mostly repeats.", "note": "This is one small glass. Its step scatters from glass to glass by 0.6 to 1.2 V, depending on the layer, so only the mean of many is a prediction. A state's shares are as our DFT code divides it among the atoms, and another division would give other shares.", "caution": "Some of these results are doubtful; see the notes after them.", "zero_of_the_shifts": "The blank only adds HfO₂ to HfO₂, which should shift nothing, yet its vacuum step lies 0.26 ± 0.05 V from that of the stack with no layer, for an unknown cause. So the zero of these shifts is unsure by about that much, and those from the blank were mostly more negative than the measured ones.", "threshold_shift_of_all_cells_V": {"mean": -0.481, "standard_error": 0.098, "cells": 127, "mean_from_the_stack_with_no_layer": -0.208}, "r2SCAN": {"vacuum_step_hafnia_less_silica_eV": -2.152, "slab_gap_eV": 4.116, "highest_filled_state_shares": {"O": 0.95, "Si": 0.03, "Hf": 0.0, "Pr": 0.01, "P": 0.0}, "lowest_empty_state_shares": {"O": 0.38, "Si": 0.0, "Hf": 0.61, "Pr": 0.0, "P": 0.0}, "threshold_shift_V": 0.508, "largest_force_left_eV_per_angstrom": 0.209, "dopants": {"P": {"effective_coordination_number": 3.88, "oxygen_bond_angstrom": 1.537, "share_of_its_oxygens_on_Si": 0.0, "share_of_its_oxygens_on_Hf": 0.64}, "Pr": {"effective_coordination_number": 4.77, "oxygen_bond_angstrom": 2.402, "share_of_its_oxygens_on_Si": 0.27, "share_of_its_oxygens_on_Hf": 0.18}}, "Si_O_Si_bridges": 47, "oxygens_on_one_Si": 2, "O_O_bonds": 0}, "structure_from_the_learned_potentials": {"cell_angstrom": [10.5, 10.5, 30.0], "elements": "O Si Si O O Si Si O O Si O O Si O O O O O Si O O O O O O O O O Si O O Si O O O Si Si O O O Si O O O Si O O Si O O Si Si Si O Si O O O O Si O O Si Si Si O Si Si O O O O O O Hf O Hf Hf O O O O Hf Hf O Hf O O O O O O Hf Hf O O Hf Hf O O Hf O O Hf Hf O O O O Hf Hf O O Hf O O Hf O O O O O Hf O O Hf O Hf O Hf O O O O Hf O O O Hf O O O O Hf Pr O O P O Pr P P O O O O O O O O O O P P O O P O O O", "tags": "01110100000101101000111101010101000000001111011110100011100101011101100111221122212122111222121122112212222111121121112212121211122222121122112111111111111111111111111111", "positions_angstrom": [[0.079, 10.281, 7.585], [7.993, 3.104, 11.287], [7.012, 5.729, 10.639], [0.71, 3.4, 9.679], [1.404, 2.57, 7.382], [6.65, 3.389, 8.948], [5.028, 10.358, 6.95], [2.867, 2.865, 5.272], [10.083, 4.404, 7.605], [9.795, 4.608, 5.994], [2.537, 8.238, 8.354], [8.003, 2.892, 9.681], [1.362, 2.436, 5.76], [9.065, 8.699, 11.739], [4.756, 0.484, 10.97], [9.0, 10.304, 5.426], [7.884, 6.991, 10.192], [5.268, 10.115, 8.529], [1.043, 3.939, 8.181], [8.203, 4.44, 5.643], [8.749, 9.173, 9.145], [5.692, 6.256, 11.425], [9.463, 2.621, 11.732], [0.757, 8.738, 10.266], [4.459, 1.349, 6.646], [0.582, 9.522, 13.001], [0.972, 0.906, 5.37], [4.446, 8.31, 10.275], [0.024, 10.211, 5.948], [1.714, 4.524, 11.905], [4.045, 9.175, 6.417], [5.161, 2.058, 11.079], [6.815, 3.069, 7.426], [0.403, 8.743, 5.427], [2.076, 5.134, 7.787], [9.358, 0.05, 8.638], [3.682, 5.298, 8.009], [0.218, 3.483, 5.233], [10.279, 6.094, 5.544], [7.656, 1.917, 5.307], [4.314, 6.755, 10.726], [6.335, 3.131, 16.51], [7.811, 4.698, 11.605], [3.95, 2.927, 11.723], [0.621, 7.326, 6.167], [3.961, 5.648, 9.571], [7.387, 0.994, 17.493], [5.264, 9.702, 10.099], [6.728, 9.381, 10.685], [2.228, 7.192, 5.956], [0.194, 8.528, 11.814], [4.264, 2.882, 6.118], [7.805, 0.562, 6.172], [8.265, 0.832, 7.717], [0.17, 2.205, 10.671], [5.377, 2.6, 9.558], [6.565, 4.976, 9.268], [6.435, 10.212, 6.167], [4.238, 3.925, 7.375], [1.646, 6.067, 11.494], [4.31, 6.599, 7.255], [1.289, 6.304, 9.911], [3.308, 7.849, 6.965], [2.414, 3.098, 12.336], [1.157, 7.7, 9.056], [10.048, 0.95, 9.828], [7.058, 3.302, 5.855], [8.082, 8.561, 10.476], [3.127, 6.679, 11.81], [5.545, 3.432, 5.238], [0.199, 7.421, 7.751], [1.443, 1.952, 11.666], [6.848, 7.254, 20.728], [1.735, 4.443, 19.724], [4.204, 3.734, 23.241], [0.322, 3.736, 24.715], [5.719, 1.934, 20.677], [5.395, 10.103, 17.517], [5.62, 5.488, 22.758], [3.09, 5.483, 22.953], [2.764, 0.232, 24.764], [7.952, 8.117, 14.902], [6.868, 1.983, 24.342], [8.239, 7.064, 19.18], [8.341, 5.484, 22.953], [6.869, 8.982, 24.342], [10.44, 1.125, 16.326], [1.614, 10.323, 20.713], [7.381, 2.339, 19.826], [8.013, 7.232, 24.765], [5.573, 3.736, 24.713], [5.617, 1.986, 22.756], [0.343, 5.504, 20.614], [1.619, 8.981, 24.343], [3.733, 5.291, 16.351], [9.711, 0.447, 21.011], [1.618, 5.482, 24.344], [4.205, 7.234, 23.242], [6.097, 8.3, 16.73], [9.5, 5.612, 19.196], [1.618, 1.983, 24.341], [0.323, 0.236, 24.715], [10.139, 3.594, 21.116], [9.456, 3.734, 23.241], [9.455, 7.235, 23.242], [0.322, 7.238, 24.717], [0.368, 1.987, 22.758], [3.861, 5.793, 18.907], [9.183, 9.0, 19.224], [5.917, 9.052, 20.684], [2.952, 8.877, 20.23], [3.091, 8.982, 22.953], [4.556, 8.794, 18.977], [4.838, 6.631, 17.282], [8.014, 0.232, 24.764], [1.544, 7.452, 20.654], [8.223, 0.536, 19.496], [4.875, 3.793, 20.96], [2.763, 7.23, 24.766], [3.09, 1.985, 22.952], [6.804, 9.667, 18.922], [8.34, 8.984, 22.953], [0.69, 1.89, 20.583], [2.764, 3.733, 24.767], [9.534, 7.233, 21.153], [9.454, 0.234, 23.24], [6.356, 6.049, 18.669], [5.288, 5.757, 20.391], [4.364, 10.493, 21.087], [4.204, 0.234, 23.24], [5.572, 0.238, 24.714], [0.37, 5.488, 22.759], [8.341, 1.985, 22.951], [5.572, 7.237, 24.717], [0.085, 8.923, 20.619], [0.369, 8.987, 22.757], [0.9, 8.613, 16.134], [5.471, 1.802, 13.95], [6.869, 5.482, 24.343], [5.619, 8.987, 22.758], [4.294, 7.433, 21.133], [7.009, 0.219, 21.123], [8.014, 3.732, 24.766], [2.319, 4.738, 17.864], [4.574, 3.751, 14.839], [7.738, 1.566, 15.131], [7.191, 10.37, 13.489], [10.263, 2.274, 17.262], [6.627, 2.37, 11.79], [9.765, 9.736, 14.756], [3.44, 1.682, 18.214], [7.27, 7.432, 16.046], [3.435, 2.958, 17.37], [5.726, 0.079, 15.605], [8.304, 7.215, 17.156], [2.4, 1.822, 19.323], [3.329, 8.002, 16.76], [0.563, 6.986, 12.272], [4.892, 1.493, 18.823], [0.736, 3.419, 17.24], [1.439, 6.528, 17.477], [2.649, 3.15, 13.917], [7.495, 2.211, 16.554], [1.825, 8.015, 17.166], [6.382, 6.188, 15.773], [3.412, 0.41, 17.368], [6.439, 0.741, 14.408], [10.07, 1.733, 18.753], [1.743, 8.818, 18.509], [8.83, 2.965, 16.922]]}, "structure_after_r2SCAN": {"cell_angstrom": [10.5, 10.5, 30.0], "elements": "O Si Si O O Si Si O O Si O O Si O O O O O Si O O O O O O O O O Si O O Si O O O Si Si O O O Si O O O Si O O Si O O Si Si Si O Si O O O O Si O O Si Si Si O Si Si O O O O O O Hf O Hf Hf O O O O Hf Hf O Hf O O O O O O Hf Hf O O Hf Hf O O Hf O O Hf Hf O O O O Hf Hf O O Hf O O Hf O O O O O Hf O O Hf O Hf O Hf O O O O Hf O O O Hf O O O O Hf Pr O O P O Pr P P O O O O O O O O O O P P O O P O O O", "tags": "01110100000101101000111101010101000000001111011110100011100101011101100111221122212122111222121122112212222111121121112212121211122222121122112111111111111111111111111111", "positions_angstrom": [[0.079, 10.281, 7.585], [8.001, 3.096, 11.305], [6.998, 5.713, 10.608], [0.693, 3.413, 9.674], [1.404, 2.57, 7.382], [6.63, 3.358, 8.956], [5.028, 10.358, 6.95], [2.867, 2.865, 5.272], [10.083, 4.404, 7.605], [9.795, 4.608, 5.994], [2.537, 8.238, 8.354], [7.963, 2.837, 9.708], [1.362, 2.436, 5.76], [9.036, 8.565, 11.744], [4.759, 0.459, 10.962], [9.0, 10.304, 5.426], [7.851, 6.97, 10.112], [5.268, 10.115, 8.529], [1.043, 3.939, 8.181], [8.203, 4.44, 5.643], [8.77, 9.169, 9.16], [5.687, 6.241, 11.4], [9.488, 2.64, 11.719], [0.753, 8.684, 10.282], [4.459, 1.349, 6.646], [0.486, 9.346, 13.066], [0.972, 0.906, 5.37], [4.452, 8.295, 10.257], [0.024, 10.211, 5.948], [1.783, 4.466, 11.909], [4.045, 9.175, 6.417], [5.188, 2.015, 11.142], [6.815, 3.069, 7.426], [0.403, 8.743, 5.427], [2.076, 5.134, 7.787], [9.358, 0.05, 8.638], [3.682, 5.298, 8.009], [0.218, 3.483, 5.233], [10.279, 6.094, 5.544], [7.656, 1.917, 5.307], [4.309, 6.748, 10.717], [5.867, 2.492, 16.793], [7.809, 4.694, 11.579], [4.007, 2.886, 11.857], [0.621, 7.326, 6.167], [3.954, 5.633, 9.57], [6.987, 0.227, 17.374], [5.267, 9.686, 10.09], [6.736, 9.37, 10.679], [2.228, 7.192, 5.956], [0.184, 8.426, 11.811], [4.264, 2.882, 6.118], [7.805, 0.562, 6.172], [8.265, 0.832, 7.717], [0.171, 2.201, 10.643], [5.369, 2.595, 9.624], [6.556, 4.947, 9.248], [6.435, 10.212, 6.167], [4.238, 3.925, 7.375], [1.657, 6.002, 11.477], [4.31, 6.599, 7.255], [1.3, 6.263, 9.896], [3.308, 7.849, 6.965], [2.4, 3.003, 12.334], [1.165, 7.669, 9.055], [10.033, 0.944, 9.827], [7.058, 3.302, 5.855], [8.07, 8.522, 10.452], [3.107, 6.685, 11.785], [5.545, 3.432, 5.238], [0.199, 7.421, 7.751], [1.482, 1.893, 11.561], [6.466, 6.325, 20.531], [1.331, 3.566, 19.509], [3.829, 2.786, 23.056], [-0.053, 2.789, 24.53], [5.319, 1.006, 20.503], [4.982, 9.28, 17.305], [5.244, 4.541, 22.573], [2.715, 4.536, 22.768], [2.389, -0.716, 24.579], [7.503, 7.26, 14.65], [6.493, 1.035, 24.156], [7.813, 6.136, 18.946], [7.966, 4.536, 22.768], [6.494, 8.034, 24.156], [9.805, 0.349, 16.135], [1.225, 9.383, 20.564], [6.993, 1.428, 19.716], [7.638, 6.284, 24.58], [5.198, 2.789, 24.528], [5.242, 1.039, 22.571], [-0.081, 4.557, 20.414], [1.244, 8.033, 24.158], [3.364, 4.473, 16.258], [9.318, -0.512, 20.826], [1.243, 4.535, 24.159], [3.83, 6.286, 23.057], [5.621, 7.509, 16.433], [9.054, 4.675, 18.998], [1.243, 1.035, 24.156], [-0.052, -0.712, 24.53], [9.76, 2.65, 20.937], [9.081, 2.786, 23.056], [9.08, 6.287, 23.056], [-0.053, 6.29, 24.532], [-0.007, 1.04, 22.573], [3.413, 4.963, 18.77], [8.732, 8.072, 19.049], [5.528, 8.112, 20.483], [2.553, 7.936, 20.043], [2.716, 8.035, 22.768], [4.138, 7.84, 18.728], [4.358, 5.885, 17.174], [7.639, -0.716, 24.579], [1.165, 6.514, 20.493], [7.821, -0.388, 19.328], [4.471, 2.858, 20.779], [2.388, 6.282, 24.581], [2.715, 1.037, 22.767], [6.366, 8.795, 18.701], [7.965, 8.036, 22.768], [0.308, 0.92, 20.421], [2.389, 2.785, 24.582], [9.151, 6.298, 20.964], [9.079, -0.714, 23.055], [5.909, 5.196, 18.463], [4.868, 4.83, 20.181], [3.978, 9.532, 20.894], [3.829, -0.714, 23.055], [5.197, -0.71, 24.529], [-0.006, 4.54, 22.574], [7.966, 1.037, 22.766], [5.197, 6.289, 24.532], [-0.312, 7.974, 20.406], [-0.006, 8.039, 22.572], [0.331, 7.752, 16.033], [5.204, 1.107, 13.681], [6.494, 4.535, 24.158], [5.244, 8.039, 22.573], [3.924, 6.519, 20.946], [6.622, -0.737, 20.938], [7.639, 2.785, 24.581], [1.902, 3.865, 17.643], [4.558, 3.187, 14.754], [7.209, 1.242, 15.136], [7.168, 9.851, 13.636], [9.794, 1.446, 17.151], [6.649, 2.35, 11.88], [9.372, 8.993, 14.592], [3.027, 0.807, 18.06], [6.793, 6.604, 15.782], [3.031, 2.101, 17.27], [5.394, -0.523, 15.47], [7.781, 6.365, 16.928], [2.005, 0.905, 19.19], [2.78, 7.154, 16.573], [0.524, 6.868, 12.243], [4.481, 0.585, 18.657], [0.342, 2.514, 17.079], [0.946, 5.642, 17.307], [2.514, 2.901, 13.913], [7.031, 1.586, 16.652], [1.295, 7.137, 17.012], [5.878, 5.365, 15.529], [2.989, -0.447, 17.187], [6.182, 0.192, 14.353], [9.69, 0.798, 18.602], [1.23, 7.916, 18.382], [8.4, 2.263, 17.034]]}, "notes_on_the_results": {"known_limit": "Where our DFT code holds a lanthanide's 4f shell in the core, it uses pslibrary's PAW files with an added f projector. That projector was set by agreement with VASP, so a repeat in VASP isn't wholly independent. "}, "run_times": ["melt and quench of 2 cells with the learned potential PET-MAD, 64 runs (170 atoms): 2,153 to 7,219 s each on 4 vCPUs (AMD EPYC, Intel Xeon).", "r²SCAN relaxation in our DFT code, 128 runs (170 atoms): 154 to 1,458 s each on 16 vCPUs (AMD EPYC, Intel Xeon).", "HSE06 single point in our DFT code, 4 runs (170 atoms): 589 to 889 s each on 16 vCPUs (AMD EPYC, Intel Xeon)."]}